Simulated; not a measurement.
{"formula": "AlTe", "space_group": "P-6m2", "property": "effective masses", "method": {"name": "r²SCAN+rVV10 without spin–orbit coupling or phonons, as the bare bands' conductivity masses, averaged over each edge's carriers at 300 K", "program": "The DFT code and BoltzTraP2 26.3.1", "known_error": "In our tests against HSE06 with spin–orbit coupling, r²SCAN's mean masses were 8% off for the electrons of 12 semiconductors and 13% off for the holes of nine, which were mostly too light."}, "notes": ["A carrier's mass is the harmonic mean over directions.", "The distance to the next band is the least at one k-point, among the states within 0.1 eV of the edge.", "Spin–orbit coupling on its heavy atoms can change the masses markedly.", "Coordinates of k are in the reciprocal axes of the conventional cell.", "The remaining notes are on the crystal's structure and ground state.", "Without spin–orbit coupling, a narrow gap in r²SCAN+rVV10 of a compound of Sb, Te, Hg or Tl can be too wide as well as too narrow."], "structure": {"cell": {"a": 4.082, "c": 17.347}, "sites": [["Al", "2g", 0, 0, 0.0739], ["Al", "2h", "1/3", "2/3", 0.4261], ["Te", "2g", 0, 0, 0.3532], ["Te", "2i", "2/3", "1/3", 0.1469]], "relaxed_in": "r²SCAN+rVV10", "starting_structure": "a calculated one from the Alexandria database"}, "values": {"electron_mass_mₑ": 0.47, "electron_masses_by_direction_mₑ": {"in the ab plane": 0.36, "along c": 1.1}, "electron_density_of_states_mass_mₑ": 2.3, "effective_density_of_conduction_states_at_300_K_per_cm3": 8.6e+19, "conduction_bottom_at": "near k = (0.5, 0, 0.33)", "distance_to_the_next_conduction_band_eV": 0.0, "hole_mass_mₑ": 0.41, "hole_masses_by_direction_mₑ": {"in the ab plane": 1.4, "along c": 0.17}, "hole_density_of_states_mass_mₑ": 0.72, "effective_density_of_valence_states_at_300_K_per_cm3": 1.5e+19, "valence_top_at": "Γ", "distance_to_the_next_valence_band_eV": 0.98}, "ground_state": {"method": "r²SCAN+rVV10", "program": "dft", "energy_above_hull_meV_per_atom": 2, "magnetic_order": "none"}, "run_times": {"this_property": ["r²SCAN+rVV10 single point with band energies, 2 runs (8 atoms, 72 k-points): 8 s (bands at 1 k-point) and 10 s (bands at 28 k-points) on 4 vCPUs (Intel Xeon).", "r²SCAN+rVV10 single point with band energies, 5 runs (8 atoms, 72 k-points): from 10 s (bands at 132 k-points) to 19 s (bands at 243 k-points) on 16 vCPUs, summing to 67 s.", "BoltzTraP2, band interpolation and Boltzmann transport (8 atoms, 4 bands, 461 irreducible k-points): 27 s on 4 vCPUs (AMD EPYC).", "Together these used 21 vCPU-minutes."]}}